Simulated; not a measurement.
{"formula": "CdSiP2", "space_group": "I-42d", "property": "the elastic constants, and the bulk, shear and Young's moduli", "method": {"name": "small strains, starting from the crystal as relaxed in revPBE+D3", "program": "our DFT code", "run_in": "revPBE+D3", "as_run": ["Our DFT code strained the relaxed crystal, in revPBE+D3."], "in_general": "The cell is strained slightly along each independent direction, its atoms are relaxed, and the elastic constants are read from the stresses, in the ground state's own method and magnetic order. The moduli are Hill's means for a dense polycrystal at 0 K. They say how a perfect crystal gives at first, and nothing of when it yields or breaks. Our DFT code, VASP or ABINIT gives the forces and stresses, and our own scripts fit the constants to them. Outside our DFT code they also relax the atoms, and they correct VASP's stress for its cutoff."}, "notes": ["Our DFT code strained the relaxed crystal, in revPBE+D3."], "values": {"bulk_modulus_in_GPa": 85, "shear_modulus_in_GPa": 38, "Young's_modulus_in_GPa": 100}, "structure": {"cell": {"a": 5.642, "c": 10.307}, "sites": [["Cd", "4a", 0, 0, 0], ["Si", "4b", 0, 0, 0.5], ["P", "8d", 0.2952, 0.25, 0.125]], "relaxed_in": "revPBE+D3", "starting_structure": "a calculated one from the Open Quantum Materials Database"}, "notes_on_the_results": {"notes": ["Elastic constants in GPa (atoms relaxed under strains of about 1%, x along a and y in the plane of a and b): C₁₁ = 126, C₁₂ = 63.7, C₁₃ = 71.6, C₃₃ = 105, C₄₄ = 53.6, C₆₆ = 49.9.", "A polycrystal, by Hill's mean: bulk modulus 85.5 GPa, shear modulus 38.2 GPa, Young's modulus 99.8 GPa, Poisson's ratio 0.31."]}, "run_times": {"this_calculation": ["Our DFT code, revPBE+D3 relaxation in a fixed cell for the elastic constants, 5 runs (8 atoms, 5×5×5 k-mesh): from 3 s (1 step) to 36 s (5 steps) on 4 vCPUs, summing to 1.7 min."]}}